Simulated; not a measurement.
{"step": "Al(CH2CHCH2)(N(CH3)2)* → Al(N(CH3)2)* + CH2CHCH2*", "face": "NiAl(100)", "about": "Part of a network of reactions for the thermal atomic layer deposition of NiAl on itself. The slab was cut from the crystal at rev-vdW-DF2's lattice (a = 2.881 Å), and is 8.6 Å thick, with its lowest 57% of atoms held and Al outermost. In rev-vdW-DF2 its surface energy is 26% above that of the lowest face that was tried, (110), at chemical potentials midway between those of the film's equilibria with its two neighbouring solids. In rev-vdW-DF2's tests of this slab with Cl, CO and an adatom, a finer k-mesh than the energies' moved an energy of adsorption by up to 0.02 eV (1.4%), a wider cell (where the site was the same) by 0.007 eV (0.4%), and more held layers by 0.03 eV (1.9%), where the percentages are of those energies' mean size.", "method": "Plane-wave PAW DFT in our DFT code. rev-vdW-DF2 made the structures and vibrations, from starts that learned potentials proposed, and r²SCAN+rVV10, optB88-vdW and RPBE are single points on those structures. optB88-vdW is close kin to rev-vdW-DF2, so their agreement shows little, and RPBE has no dispersion, so it binds large fragments too weakly. A star marks what is adsorbed. Each fragment is alone in its cell on a clean face, where a film that grows is crowded and rough. Energies are electronic, with no zero-point energy unless they say so. The slab is Al48Ni36, with its lowest 48 atoms held, in a cell of 1.00 nm² by 25 Å, with a dipole correction. Its k-mesh is 2×2 shifted for structures and 3×3 shifted for energies, which are extrapolated from a Gaussian smearing of 0.2 eV. Each energy had a search for lower electronic states. rev-vdW-DF2's also tested for a magnet, and the other methods have spin only where it found one. Wavenumbers are with the slab held still, so by the reduced mass the stretch of a bond to one of its atoms is too low, by up to about half where that atom is much the lighter. Reactants and products are each at their lowest found, and apart, from runs that aren't among those timed here. Atoms count as bonded within 1.22 times the sum of their covalent radii plus 0.1 Å, and hollows of different stacking aren't told apart.", "search": "The learned potential PET-MAD began 32 scans, and refined the lowest, which it also tried at 24 other places. Another learned potential climbed from 32 copies of the lowest tops. DFT tried 3 of the lowest paths, and a lower one may exist. Moves between sites and conformers are taken to be faster than the step. One calculator jumped between all these structures, which is the likely cause of any warning on its trajectory's energy.", "known_errors": ["Against 15 barriers of small molecules on Ru, Rh, Ir and NiAl, derived from measurements (three are those of functionals that match molecular beams, one of them RPBE), the mean absolute error was 0.41 eV (46% of the mean size) in rev-vdW-DF2, 0.50 (55%) in r²SCAN+rVV10, 0.35 (39%) in optB88-vdW and 0.16 (18%) in RPBE. On average rev-vdW-DF2 put the 7 from the gas 0.56 eV (77%) too low, the 5 splittings on the surface 0.29 eV (31%) too low and the 3 recombinations 0.28 eV (22%) too high. In rev-vdW-DF2, 29 differences between them of over 0.2 eV (0.87 on average) were 58% off, and 86% had the right sign. So rev-vdW-DF2 missed our pass mark (0.2 eV and 25%, with differences under 50% off and 85% right in sign). RPBE met it. Trends between faces are barely tested. No measured case had a halogen, a precursor or a large ligand, or was on Mo or a silicide.", "In all 26 whole reactions that were checked against tabulated enthalpies (of metal halides, carbonyls and RuO₄), all four methods put the way from the gaseous precursor to the film too far uphill, by a mean 1.6 to 1.9 eV a molecule (47% to 57% of the mean size). Their spread doesn't show this error, and how it's shared among the steps is unknown.", "A random 162 steps were searched again on PET-MAD alone, about three times as hard and from another seed. In rev-vdW-DF2 its top was over 0.1 eV lower (about 14% of a typical barrier) in 24, and that much higher in 11. Only 10 of the lower ones were converged saddles that lead to the products, and those were at most 0.5 eV lower.", "As a test of the program alone, VASP made r²SCAN+rVV10 single points on the same structures for 1099 steps of smaller fragments without spin. Its barriers differed from our DFT code's by a mean 0.004 eV (0.6% of their mean size), and by at most 0.03."], "outcome": "The top is a saddle that was converged on DFT's forces, with a negative curvature along its mode. DFT relaxations from its two sides gave the structures before and after it. Those could stop at 0.05 eV/Å, so either may be a shelf and no true minimum.", "reaction_energy_eV": {"rev-vdW-DF2": -0.46, "r²SCAN+rVV10": -0.46, "optB88-vdW": -0.45, "RPBE": -0.46, "range": "0.01 eV, 2% of their mean size (0.01 eV without RPBE)", "signs": "agree"}, "in_rev-vdW-DF2": {"apart": {"Al(CH2CHCH2)(N(CH3)2)*": "Al to 4 Al and 1 Ni; C to 1 Al (×2); N to 1 Al", "Al(N(CH3)2)*": "Al to 4 Al; N to 1 Al", "CH2CHCH2*": "C to 1 Al (×3)"}, "along_the_path": {"before": {"eV_against_the_top_on_the_structures_mesh": -0.26, "parting_Al1–C5_Å": 2.09, "bonded": "Al to 2 Al; C to 1 Al (×2); N to 1 Al"}, "top": {"eV_against_the_top_on_the_structures_mesh": 0.0, "parting_Al1–C5_Å": 2.67, "bonded": "Al to 3 Al; C to 1 Al (×2); N to 1 Al"}, "after": {"eV_against_the_top_on_the_structures_mesh": -0.79, "parting_Al1–C5_Å": 3.92, "bonded": "Al to 4 Al; C to 1 Al (×2); N to 1 Al"}}, "at_the_top": {"bonds_to_the_slab_Å": {"Al1–Al(s)": [2.52, 2.54, 2.97], "C2–Al(s)": [2.08], "C7–Al(s)": [2.06], "N14–Al(s)": [2.05]}, "own_bonds_Å": {"C2–C5": 1.48, "C5–C7": 1.48, "Al1–N14": 2.02, "C10–N14": 1.49, "N14–C15": 1.48}, "bader_charge_e": "not given, as its basins were doubtful", "work_function_eV": {"clean": 4.22, "with_it": 3.5}, "largest_move_of_a_slab_atom_Å": 0.22, "wavenumbers_cm-1": "234i 83 95 127 133 165 172 207 226 243 260 275 311 341 394 412 419 478 484 537 565 720 876 919 939 992 1005 1005 1070 1075 1086 1133 1169 1191 1277 1349 1379 1380 1406 1412 1430 1432 1446 2802 2806 2887 2890 2942 2947 2964 2979 2980 2985 2988", "structure_Å": "Al1 0.00 0.00 1.75; C2 -3.29 0.73 2.22; H3 -3.38 -0.27 2.67; H4 -4.17 1.34 2.53; C5 -2.07 1.46 2.61; H6 -1.60 1.19 3.56; C7 -2.00 2.87 2.17; H8 -2.93 3.40 2.50; H9 -1.13 3.42 2.57; C10 2.40 1.13 2.93; H11 2.05 2.05 2.42; H12 1.98 1.11 3.95; H13 3.50 1.18 3.01; N14 1.98 -0.07 2.17; C15 2.46 -1.25 2.92; H16 3.56 -1.25 2.99; H17 2.15 -2.18 2.42; H18 2.05 -1.25 3.95; Al(s) 2.52 0.00 0.19; Al(s) -1.43 -1.03 -0.08; Al(s) 0.19 1.66 -0.14; Al(s) -3.73 0.66 0.19; Al(s) -2.17 3.12 0.13"}}, "run_times": ["a search for a fragment's poses with the learned potential PET-MAD (102 atoms): 1,108 s on 16 vCPUs (AMD EPYC).", "a search for a step's saddles with the learned potential PET-MAD (102 atoms): 1,320 s on 16 vCPUs (Intel Xeon).", "rev-vdW-DF2 search for a saddle and its ends in our DFT code, with the learned potential PET-MAD choosing the steps, 2 runs (102 atoms): 317 to 4,142 s each on 16 vCPUs (AMD EPYC, Intel Xeon).", "rev-vdW-DF2 relaxation of a slab in our DFT code (84 atoms): 53 s on 16 vCPUs (Intel Xeon).", "rev-vdW-DF2 single point on a slab in our DFT code, with a search for lower electronic states, 3 runs (84 to 102 atoms): 25 to 516 s each on 16 vCPUs (AMD EPYC, Intel Xeon).", "r²SCAN+rVV10 single point on a slab in our DFT code, with a search for lower electronic states, 2 runs (84 to 102 atoms): 158 to 214 s each on 16 vCPUs (Intel Xeon).", "optB88-vdW single point on a slab in our DFT code, with a search for lower electronic states, 2 runs (84 to 102 atoms): 37 to 96 s each on 16 vCPUs (AMD EPYC, Intel Xeon).", "RPBE single point on a slab in our DFT code, with a search for lower electronic states, 2 runs (84 to 102 atoms): 51 to 58 s each on 16 vCPUs (Intel Xeon).", "searches for saddles and their ends with a learned potential, and not DFT (102 atoms): 34 s on one shared H100.", "rev-vdW-DF2 force constants of an adsorbate by finite differences in our DFT code, 3 runs (102 atoms): 385 to 470 s each on 16 vCPUs (AMD EPYC)."]}